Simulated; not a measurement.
{"formula": "AgCrS2", "space_group": "R3m", "property": "vacancy", "of": {"defect": "Cr vacancy", "charge": 0}, "method": {"name": "r²SCAN supercell, relaxed in a fixed cell", "program": "dft", "known_error": "In 25 pure metals the vacancy's energy was 0.3 eV from the measured one on average and up to 1.1 eV off, and five vacancies other than O's in compounds with a gap were 0.2 to 1.1 eV too low; no alloy or metallic compound was checked, and of magnetic compounds only two oxides, whose O vacancies were 0.3 and 0.9 eV too high."}, "notes": ["Only the neutral defect was calculated, though in a crystal with a gap a charged one may cost less.", "The remaining notes are on the crystal's structure and ground state.", "A real form can lie above another if it is made at high pressure or temperature. DFT can also misrank two forms, as r²SCAN puts rutile above anatase, and hcp Co above bcc.", "r²SCAN can choose the wrong magnetic order, or give one to a crystal that really has none."], "caution": "The crystal's structure or ground state is in some doubt; see the notes after the results.", "values": {"formation_energy_with_its_atom_put_in_its_element_eV": null, "element_as": null, "change_of_net_moment_muB": null}, "structure": {"cell": {"a": 3.529, "c": 20.387}, "sites": [["Ag", "3a", 0, 0, 0], ["Cr", "3a", 0, 0, 0.1537], ["S", "3a", 0, 0, 0.4206], ["S", "3a", 0, 0, 0.8816]], "relaxed_in": "r²SCAN", "starting_structure": "a measured one from the Crystallography Open Database"}, "ground_state": {"method": "r²SCAN", "program": "dft", "energy_above_hull_meV_per_atom": 13, "magnetic_order": "antiferromagnetic"}, "notes_on_the_results": {"notes": ["Its energy isn't settled. Of the 43 atoms over 5.4 Å away, it moves 6 by more than the 0.5 Å that is allowed. The largest such move is Ag's 1.27 Å, so the supercell may be too small for it, or the crystal unstable. In a supercell of 72 atoms that repeats every 10.6 Å, the calculation gave 4.50 eV for the vacancy, against antiferromagnetic bcc Cr (space group Im-3m). The vacancy is set against the supercell relaxed without it, which lies 0.08 eV under the undistorted crystal. The cell's net moment changed by 4.33 μB. A lone vacancy's energy in this crystal may be very different, so nothing here counts as a value. A learned potential (PET-OMat) finds the crystal itself ready to distort, as DFT does, so DFT started from the undistorted crystal. There was no general search for other minima, and one may be lower. Five further starting structures for DFT had a new bond between two of the vacancy's anions, or one anion moved into the empty site. One of the first kind gave the lowest form, though those anions moved apart again. Its lead over the other forms may include the crystal's own gain.", "The remaining notes are on the crystal's structure and ground state.", "The crystal lies 13 meV per atom above another structure of this formula, one built by analogy with a form of AuCrS₂, in space group R-3m.", "Without a U, the gap in r²SCAN of a compound with moments on an open d shell can be several times too narrow."]}, "run_times": {"this_property": ["The learned potential PET-OMat, relaxations of a supercell with a vacancy (71 atoms, 1 defect position): 2.0 min on 16 vCPUs (AMD EPYC).", "r²SCAN relaxation in a fixed cell, 7 runs (6 k-points, spin-polarised): from 87 s (71 atoms, 10 steps) to 5.9 min (71 atoms, 26 steps) on 16 vCPUs, summing to 28 min.", "r²SCAN single point, 6 runs (spin-polarised): from 20 s (71 atoms, 6 k-points) to 2.9 min (71 atoms, 18 k-points) on 16 vCPUs, summing to 8.0 min.", "r²SCAN single point, 2 runs (8 atoms, spin-polarised): 11 s (54 k-points) and 18 s (162 k-points) on 4 vCPUs (Intel Xeon).", "Together these used 10 vCPU-hours.", "Its runs, timed or not, include those on the perfect crystal, but not any shared ones behind its element's energy."]}}